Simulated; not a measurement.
{"formula": "Sr2CuGa3Sn4", "space_group": "P-4m2", "property": "relaxed structure and formation energy", "method": {"name": "r²SCAN", "program": "dft", "known_error": "On alloys and other crystals with few anions or none in our tests, it missed measured formation enthalpies by 0.05 eV per atom and volumes by 1.5% on average. Its competing phases and elements may have used any of our builds. Put on one zero, their energies agreed within 0.13 meV per atom in nine of ten, but about one magnetic run in fifty ended in another state."}, "notes": ["A learned potential took the relaxation's first steps, and DFT finished it. No distortion of lower symmetry was looked for, except any that an order of spins or orbitals brings, so the crystal may be unstable against one.", "The values with spin–orbit coupling rest on a further run, with no atom moved. All the others leave it out.", "The hull is built from a list of measured and predicted phases of these elements, in the same method. Most of those were relaxed by a learned potential and then loosely by DFT, which in a few left the potential's cell as it was.", "In our tests the cohesive energies of 22 transition metals missed by 0.4 eV per atom on average, and a compound carries its elements' errors in proportion.", "The states at the Fermi level are averaged over about 0.1 eV.", "A label such as Ga1 counts that element's sites, in the structure's order.", "The formation energy is relative to fcc Sr (ferromagnetic in r²SCAN, unlike the real metal; the moments lower that metal by about 8 meV per Sr atom), fcc Cu, α-Ga and grey Sn.", "Our list of phases has no other structure of this formula, so none was compared.", "r²SCAN puts grey tin, the reference for Sn, about 0.1 eV per atom too far below white tin, the metal (against the real difference in Mehl et al., arXiv:2010.07168). So a metal's formation energy can be about 0.1 eV too high for each Sn atom, as our fit to measured intermetallics also finds, with a wide scatter. That changes its energy above the hull only where elemental Sn is a competing phase."], "structure": {"cell": {"a": 4.866, "c": 10.658}, "sites": [["Sr", "2g", 0, 0.5, 0.2311], ["Cu", "1a", 0, 0, 0], ["Ga", "1b", 0.5, 0.5, 0], ["Ga", "2g", 0, 0.5, 0.6305], ["Sn", "1c", 0.5, 0.5, 0.5], ["Sn", "1d", 0, 0, 0.5], ["Sn", "2g", 0, 0.5, 0.8796]], "relaxed_in": "r²SCAN", "before_relaxation": {"source": "a calculated one from the Alexandria database", "space_group": "P-4m2", "cell": {"a": 4.898, "c": 10.877}, "sites": [["Sr", "2g", 0, 0.5, 0.2318], ["Cu", "1a", 0, 0, 0], ["Ga", "1b", 0.5, 0.5, 0], ["Ga", "2g", 0, 0.5, 0.6326], ["Sn", "1c", 0.5, 0.5, 0.5], ["Sn", "1d", 0, 0, 0.5], ["Sn", "2g", 0, 0.5, 0.8797]]}}, "values": {"formation_energy_eV_per_atom": -0.318, "energy_above_hull_meV_per_atom": 98, "cohesive_energy_eV_per_atom": 3.22, "band_gap_eV": 0.0, "states_at_fermi_level_per_eV_per_atom": 0.27, "unenhanced_sommerfeld_coefficient_mJ_per_K2_per_mol_of_atoms": 0.63, "density_g_per_cm3": 6.07, "volume_Å3_per_atom": 25.23, "magnetic_order": "none", "formation_energy_with_spin_orbit_eV_per_atom": -0.318, "band_gap_with_spin_orbit_eV": 0.0, "states_at_fermi_level_with_spin_orbit_per_eV_per_atom": 0.27, "dimensions_of_bonding": 3, "is_polar": false, "nearest_neighbours_Å": {"Ga–Sn": 2.66, "Cu–Sn": 2.75, "Sr–Cu": 3.46}, "neighbours": {"Sr": "2 Cu at 3.46 Å, 6 Ga (2 at 3.46 and 4 at 3.74 Å) and 9 Sn (4 at 3.64, 1 at 3.75 and 4 at 3.76 Å)", "Cu": "4 Sn at 2.75 Å, 4 Ga at 3.44 Å and 4 Sr at 3.46 Å", "Ga1": "4 Sn at 2.75 Å, 4 Cu at 3.44 Å and 4 Sr at 3.46 Å", "Ga2": "5 Sn (1 at 2.66 and 4 at 2.80 Å) and 4 Sr at 3.74 Å", "Sn1 and Sn2": "4 Ga at 2.80 Å, 4 Sn at 3.44 Å and 4 Sr at 3.76 Å [distorted cuboctahedron]", "Sn3": "3 Ga (1 at 2.66 and 2 at 2.75 Å), 2 Cu at 2.75 Å and 5 Sr (4 at 3.64 and 1 at 3.75 Å)"}, "lowest_mixture_of_other_formulas": [{"formula": "SrSn2", "space_group": "P6_3mc", "share_of_atoms": 0.408, "formation_energy_eV_per_atom": -0.604, "structure_is_by_analogy": true}, {"formula": "SrGa4", "space_group": "I4/mmm", "share_of_atoms": 0.319, "formation_energy_eV_per_atom": -0.479, "structure_is_from": "the Materials Project"}, {"formula": "Cu9Ga4", "space_group": "P-43m", "share_of_atoms": 0.144, "formation_energy_eV_per_atom": -0.118, "structure_is_from": "the Materials Project"}, {"formula": "Sn", "share_of_atoms": 0.128}], "energy_above_that_mixture_meV_per_atom": 98}, "notes_on_the_results": {"notes": ["No moments survive from a start with parallel spins.", "Its electrons could fill whole bands, but these overlap the next by at least 1.73 eV."]}, "run_times": {"relaxation_and_ground_state": ["The learned potential PET-MAD, first guess at the structure, which DFT may not use (10 atoms): 17 s on 4 vCPUs (AMD EPYC).", "r²SCAN single point, 4 runs (10 atoms): from 18 s (128 k-points, light settings) to 38 s (384 k-points) on 4 vCPUs (Intel Xeon), summing to 1.9 min.", "r²SCAN relaxation (10 atoms, 144 k-points, 5 steps): 43 s on 4 vCPUs (Intel Xeon).", "r²SCAN single point with band energies (10 atoms, 192 k-points, bands at 101 k-points): 10 s on 16 vCPUs (AMD EPYC).", "r²SCAN single point with density of states (10 atoms, 72 k-points, 576-point k-mesh for the density of states): 48 s on 4 vCPUs (Intel Xeon).", "r²SCAN+SOC single point with density of states (10 atoms, 72 k-points, 576-point k-mesh for the density of states): 25 s on 16 vCPUs (AMD EPYC).", "Together these used 24 vCPU-minutes."]}}